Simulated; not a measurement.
{"formula": "Y2RhSi2", "space_group": "C2/m", "property": "surface energy and work function", "of": {"face": "(0 0 1)", "termination": "Y, with Si at 0.17 Å beneath it as cut"}, "method": {"name": "r²SCAN on a slab", "program": "dft", "known_error": "In our r²SCAN tests on four faces of Fe and Ni, work functions were 0.25 to 1.0 eV too low, and Fe's mean surface energy matched measurement; other magnets' are untested."}, "notes": ["The slab was started in the crystal's magnetic order, and no other was tried at the face.", "The surface stress is rough: in our test on one face of a metal, it went from 0.8 to 1.9 N/m with the mesh and the thickness.", "The slab is bare and stoichiometric. A learned potential (PET-OMat) chose its cut and starting positions, from which r²SCAN relaxed it. A reconstruction may have been missed, and no other thickness was tried.", "The remaining notes are on the crystal's structure and ground state.", "r²SCAN can give a metal moments that are too large, or that the real one lacks, and can choose the wrong order."], "structure": {"cell": {"a": 10.627, "b": 4.199, "c": 10.063, "beta": 119.04}, "sites": [["Y", "4i", 0.0031, 0, 0.1776], ["Y", "4i", 0.1861, 0, 0.6043], ["Rh", "4i", 0.2714, 0, 0.1205], ["Si", "4i", 0.3576, 0, 0.9352], ["Si", "4i", 0.4943, 0, 0.6231]], "relaxed_in": "r²SCAN", "starting_structure": "a calculated one from the Materials Project", "slab": {"atoms": 20, "thickness_A": 17.6, "surface_cell": {"a": 4.2, "b": 5.71, "gamma": 111.6}}}, "values": {"surface_energy_J_per_m2": 1.3, "work_function_eV": 3.05, "tensile_surface_stress_averaged_over_directions_N_per_m": 1.3, "outer_atoms_move_out_from_slab_middle_A": {"Y": -0.02}}, "ground_state": {"method": "r²SCAN", "program": "dft", "energy_above_hull_meV_per_atom": 0, "magnetic_order": "ferromagnetic"}, "notes_on_the_results": {"notes": ["The cut breaks 17.9 Y–Si (3.01 Å), 13.4 Y–Y (3.46 to 3.66 Å) and 4.5 Si–Si (2.54 Å) bonds per nm², for the two new faces together."]}, "run_times": {"this_property": ["The learned potential PET-OMat, first guess at the structure, which DFT may not use (10 atoms): 13 s on 4 vCPUs (AMD EPYC).", "The learned potential PET-OMat, screening and relaxations of candidate slabs, 3 runs (at most 96 atoms): from 25 s (1 face) to 3.3 min (14 faces) on 16 vCPUs (AMD EPYC), summing to 4.2 min.", "r²SCAN relaxation in a fixed cell, 3 runs (spin-polarised, cell with vacuum): from 53 s (20 atoms, 36 k-points, 5 steps) to 2.8 min (50 atoms, 16 k-points, 6 steps) on 16 vCPUs (AMD EPYC), summing to 4.7 min.", "r²SCAN single point, 6 runs (spin-polarised): from 49 s (20 atoms, 169 k-points, cell with vacuum) to 4.7 min (50 atoms, 36 k-points, cell with vacuum) on 16 vCPUs (AMD EPYC), summing to 12 min.", "Together these used 5.6 vCPU-hours.", "These runs were for 3 cuts of its faces together."]}}